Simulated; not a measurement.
{"formula": "SbH2Cl6", "space_group": "C2/c", "property": "magnetic ground state among collinear orders", "method": {"name": "r²SCAN+rVV10", "program": "dft", "known_error": "On insulators without a U in our tests, it told rightly whether a magnet has a net moment or is an antiferromagnet in 124 of 135, missed measured ordered moments by 0.4 μB on average, and gave an order to 9 of 22 that really have none. Its competing phases and elements may have used any of our builds. Put on one zero, their energies agreed within 0.13 meV per atom in nine of ten, but about one magnetic run in fifty ended in another state."}, "notes": ["The moments are spins alone, and a site's is that within a sphere whose radius is about 0.4 of its atom's shortest bond.", "A label such as Cl1 counts that element's sites, in the structure's order.", "The values with spin–orbit coupling rest on a further run, with no atom moved and the spins started along c. All the others leave it out."], "caution": "Some of these results are doubtful; see the notes after them.", "values": {"magnetic_order": "antiferromagnetic", "kind_of_order_is_decided_in_this_method": true, "net_moment_μB_per_formula_unit": 0.0, "site_moments_μB": {"Sb": [0.17, -0.17], "Cl1": [0.2, -0.2], "Cl2": [0.09, -0.09]}, "with_spin_orbit": {"sizes_of_spin_moments_μB": {"Sb": 0.17, "Cl": {"from": 0.0, "to": 0.2}}}, "without_it_on_the_same_k_points": {"sizes_of_spin_moments_μB": {"Sb": 0.17, "Cl": {"from": 0.0, "to": 0.2}}}, "list_of_orders": [{"order": "the ground state's order (spins opposed in none of the Sb–Sb pairs at 4.01 Å, all of the Cl1–Cl1 pairs at 5.40 Å and all of the Sb–Sb pairs at 7.16 Å)", "energy_meV_per_magnetic_atom": -2.1}, {"order": "parallel spins", "energy_meV_per_magnetic_atom": 0}, {"order": "spins opposed in half of the Sb–Sb pairs at 4.01 Å, none of the Cl1–Cl1 pairs at 5.40 Å and half of the Sb–Sb pairs at 7.16 Å (0.2 μB on only half of the Cl)", "energy_meV_per_magnetic_atom": 1.5}]}, "structure": {"cell": {"a": 12.44, "b": 11.225, "c": 6.206, "beta": 100.53}, "sites": [["Sb", "4e", 0, 0.1128, 0.25], ["H", "8f", 0.1222, 0.4763, 0.7993], ["Cl", "8f", 0.1201, 0.0799, 0.6211], ["Cl", "8f", 0.1212, 0.2499, 0.1368], ["Cl", "8f", 0.1296, 0.4139, 0.6267]], "relaxed_in": "r²SCAN+rVV10", "starting_structure": "a calculated one from the Alexandria database"}, "ground_state": {"method": "r²SCAN+rVV10", "program": "dft", "energy_above_hull_meV_per_atom": 63}, "notes_on_the_results": {"notes": ["By their coarse meshes of k-points, the list's energies can be several meV off.", "Spins are parallel out to 5.01 Å, and opposed in all of the Cl1–Cl1 pairs at 5.39 Å and in none of the Cl1–Sb pairs at 5.76 Å. The spins form (010) layers 2.2 to 3.4 Å apart, two up and two down.", "This is the lowest state found from 24 collinear starts. The list's distances and energies, per magnetic atom, are from rougher runs with fewer k-points, on the structure relaxed from parallel spins. With the two compared states relaxed and with the full k-points, this state lies 2.2 meV per magnetic atom below parallel spins. The list leaves out further states, from +3.2 up. The atoms that count as magnetic here are all of the Sb and 1/3 of the Cl.", "In r²SCAN+rVV10, a gap as narrow as this crystal's is often half the real one, or less.", "By the formula's charges, its Sb has a partly filled s shell, so in the real crystal those ions may split into two valences, and have no moments. In our tests the lowest forms of BaBiO₃, SrBiO₃ and BiO₂ had two Bi sites and no moments."]}}